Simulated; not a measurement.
{"formula": "SrCo(PO4)2", "space_group": "C2/m", "property": "Bader charges", "method": {"name": "r²SCAN+U (U = 2.3 eV on Co), with Bader's analysis of the density", "program": "our DFT code", "known_error": "In our tests on over 100 crystals, our DFT code's and VASP's mean charges of an element differed by 0.01 e in the median, and by about 0.3 e at most, in perchlorates, where our DFT code's match a calculation with all the electrons."}, "notes": ["Sites are numbered by element in the order of the structure's list, and are given only where an element's atoms differ by 0.05 e or more.", "A Bader charge is not an oxidation state: in a salt it's usually smaller, and in an alloy it also counts how the atoms share the space.", "Our own script averages the atoms' charges, and gives any maximum of the density on a bond between two like atoms of a non-metal or metalloid to those atoms.", "The remaining notes are on the crystal's structure and ground state.", "In our tests on oxides, the gap in r²SCAN with a U missed measured ones by 0.5 eV on average, and was about as often too wide as too narrow.", "r²SCAN+U can choose the wrong magnetic order, or give one to a crystal that really has none."], "values": {"mean_charges_e": {"Sr": 1.73, "Co": 1.8, "P": 3.87, "O": -1.41}, "charges_of_unlike_sites_e": {"O1": -1.3, "O2": -1.54, "O3": -1.39}, "mean_basin_volumes_Å3": {"Sr": 17.3, "Co": 6.5, "P": 2.8, "O": 14.1}}, "structure": {"cell": {"a": 7.699, "b": 5.089, "c": 7.319, "beta": 94.97}, "sites": [["Sr", "2a", 0, 0, 0], ["Co", "2c", 0, 0, 0.5], ["P", "4i", 0.3721, 0, 0.7037], ["O", "4i", 0.2349, 0, 0.5371], ["O", "4i", 0.3105, 0, 0.894], ["O", "8j", 0.0133, 0.2505, 0.3114]], "relaxed_in": "r²SCAN+U (U = 2.3 eV on Co)", "starting_structure": "a calculated one from the Alexandria database"}, "ground_state": {"method": "r²SCAN+U", "program": "our DFT code", "energy_above_hull_meV_per_atom": 88, "magnetic_order": "antiferromagnetic"}, "run_times": {"this_property": ["Our DFT code, r²SCAN+U single point with Bader charges (24 atoms, 192 k-points, spin-polarised): 55 s on 16 vCPUs (AMD EPYC)."]}}